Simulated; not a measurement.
{"formula": "Ba3SrZn2W2O12", "space_group": "R3m", "property": "Seebeck coefficient against doping and temperature", "of": {"carriers": "holes"}, "method": {"name": "Boltzmann equation at a constant relaxation time, on r²SCAN's bands with spin–orbit coupling", "program": "The DFT code and BoltzTraP2 26.3.1", "known_error": "In our only tests with gaps over 1 eV in r²SCAN, on three oxides and TiCoSb, whose gaps reach 2.2 eV, it fell short of all 14 measured coefficients, typically by a third. Our checks add no k-points between the lines that a note describes, so a value can occasionally be off by several times what they show, above all where many bands cross near an edge, as in a supercell."}, "notes": ["Each mass is that of one parabolic band with as many holes and the same conductivity or Seebeck coefficient.", "The values without an axis are for grains of all orientations side by side.", "While one sign of carrier conducts, the coefficient depends on how the relaxation time changes with energy, and not on its length. The second set of values has scattering in proportion to the density of states, which in doped crystals missed measurements by more, nearly always falling short, and sometimes had the wrong sign.", "Doping only moves the Fermi level in the static crystal's bands, which is crude at 10²¹ per cm³. Phonon drag and polarons are left out, and whether the crystal can be so doped or so heated isn't calculated.", "The remaining notes are on the crystal's structure and ground state.", "In a wide-gap oxide of Ti, V, Nb, Ta, Mo or W, the gap in r²SCAN is typically 0 to 15% below the measured edge of absorption, by our tests."], "caution": "Some of these results are doubtful; see the notes after them.", "structure": {"cell": {"a": 5.716, "c": 27.984}, "sites": [["Ba", "3a", 0, 0, 0], ["Ba", "3a", 0, 0, 0.2499], ["Ba", "3a", 0, 0, 0.4997], ["Sr", "3a", 0, 0, 0.7498], ["Zn", "3a", 0, 0, 0.1246], ["Zn", "3a", 0, 0, 0.6251], ["W", "3a", 0, 0, 0.3756], ["W", "3a", 0, 0, 0.8739], ["O", "9b", 0.1576, 0.8424, 0.8339], ["O", "9b", 0.1599, 0.8401, 0.3362], ["O", "9b", 0.1745, 0.8255, 0.0816], ["O", "9b", 0.1748, 0.8252, 0.5806]], "relaxed_in": "r²SCAN", "starting_structure": "a calculated one from the Materials Project"}, "values": {"net_doping_per_cm3": [1e+18, 1e+19, 1e+20, 1e+21], "seebeck_coefficient_microvolt_per_K": {"300 K": [702, 505, 314, 139], "600 K": [790, 592, 394, 201], "900 K": [833, 634, 436, 240]}, "seebeck_coefficient_with_scattering_by_density_of_states_microvolt_per_K": {"300 K": [586, 389, 206, 94], "600 K": [715, 517, 322, 143], "900 K": [773, 575, 378, 186]}, "seebeck_coefficient_by_axis_microvolt_per_K": {"a": {"300 K": [703, 505, 314, 138], "600 K": [790, 591, 393, 200], "900 K": [832, 634, 436, 240]}, "c": {"300 K": [702, 504, 313, 140], "600 K": [791, 593, 395, 202], "900 K": [833, 635, 437, 240]}}, "conductivity_over_relaxation_time_1e18_per_ohm_m_s": {"300 K": [0.027, 0.27, 2.6, 25], "600 K": [0.022, 0.22, 2.2, 20], "900 K": [0.017, 0.17, 1.7, 16]}, "conductivity_over_relaxation_time_by_axis_1e18_per_ohm_m_s": {"a": {"300 K": [0.027, 0.27, 2.6, 25], "600 K": [0.022, 0.22, 2.2, 20], "900 K": [0.017, 0.17, 1.7, 16]}, "c": {"300 K": [0.026, 0.26, 2.6, 25], "600 K": [0.022, 0.22, 2.1, 20], "900 K": [0.017, 0.17, 1.7, 16]}}, "fermi_level_below_the_valence_band_top_eV": {"300 K": [-0.13, -0.07, -0.01, 0.07], "600 K": [-0.34, -0.22, -0.1, 0.03], "900 K": [-0.57, -0.39, -0.21, -0.03]}, "conductivity_mass_in_electron_masses": {"300 K": [1.1, 1.1, 1.1, 1.1], "600 K": [1.3, 1.3, 1.3, 1.4], "900 K": [1.6, 1.6, 1.7, 1.7]}, "seebeck_mass_in_electron_masses": {"300 K": [5.0, 5.1, 5.3, 5.5], "600 K": [5.0, 5.0, 5.0, 4.8], "900 K": [4.6, 4.6, 4.6, 4.5]}, "highest_power_factor_over_relaxation_time_1e10_W_per_m_K2_s": {"300 K": 49, "600 K": 82, "900 K": 93}, "doping_at_that_power_factor_per_cm3": {"300 K": 8e+20, "600 K": 1e+21, "900 K": 1e+21}, "seebeck_coefficient_at_that_power_factor_microvolt_per_K": {"300 K": 156, "600 K": 201, "900 K": 240}, "gap_of_these_bands_eV": 3.31}, "ground_state": {"method": "r²SCAN", "program": "dft", "energy_above_hull_meV_per_atom": 6, "magnetic_order": "none"}, "notes_on_the_results": {"notes": ["The bands have a gap of 3.31 eV, against a gap of 3.40 eV without spin–orbit coupling.", "Within 0.3 eV of their top, the valence bands have maxima at Γ (one valley), at the zone-boundary point k = (0, 0.5, 1) (3 valleys), at Γ (one valley, shared by 3 bands, 0.15 eV lower), at the zone-boundary point k = (0, 0.5, 1) (3 valleys, 0.15 eV lower) and further off at other points. Here k is in the reciprocal axes of the conventional cell. Valleys with a barrier of under 15 meV between them count as one. Where two bands cross, the interpolation can make the crossing look like a valley.", "The sums count the calculated bands' states within 1.2 eV of the band edges, with BoltzTraP2's limit on the Fermi function's argument (fd._FD_XMAX) set to 60. For the second set, our script finds the mean squared velocity at each energy in bins of 0.005 meV, on up to eight randomly shifted k-meshes.", "BoltzTraP2 interpolated the bands from 328 k-points that symmetry leaves distinct, and misses further points near the edges by about 1 meV. The crystal's lattice planes lie up to 9.3 Å apart, so each k-point near a band edge was put on a line of 16 across the zone, at right angles to those planes. As a check, the sums were repeated with lines of half as many, and with a Fourier series that is smoother from one line to the next, each time with other random shifts. That changes the given tables of Seebeck coefficients and conductivities by 2% or less, with a coefficient's size taken as at least 86 μV/K and at most 500.", "The highest power factor is sought among the dopings of 10¹⁷ to 10²¹ per cm³ that give the coefficient the carriers' own sign, and leave the Fermi level within 0.5 eV of the gap. At 600 and 900 K it is still rising at one of those limits."]}, "run_times": {"this_property": ["r²SCAN+SOC single point with band energies, 2 runs (20 atoms, 32 k-points): 29 s (bands at 28 k-points) and 1.7 min (bands at 140 k-points) on 16 vCPUs (AMD EPYC).", "r²SCAN+SOC single point with band energies (20 atoms, 32 k-points, bands at 194 k-points): 2.2 min on 16 vCPUs (Intel Xeon).", "BoltzTraP2, band interpolation and Boltzmann transport, 3 runs (20 atoms, 36 bands): from 25 s to 75 s (both of those: 328 irreducible k-points) on 4 vCPUs, summing to 2.7 min.", "BoltzTraP2, band interpolation and search for valleys (20 atoms, 36 bands, 140 irreducible k-points): 3 s on 4 vCPUs (Intel Xeon).", "Together these used 82 vCPU-minutes."]}}